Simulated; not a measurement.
{"formula": "Ti6PdAl3", "space_group": "P2_1/m", "property": "Bader charges", "method": {"name": "r²SCAN, with Bader's analysis of the density", "program": "our DFT code", "known_error": "In our tests on over 100 crystals, our DFT code's and VASP's mean charges of an element differed by 0.01 e in the median, and by about 0.3 e at most, in perchlorates, where our DFT code's match a calculation with all the electrons."}, "notes": ["Sites are numbered by element in the order of the structure's list, and are given only where an element's atoms differ by 0.05 e or more.", "A Bader charge is not an oxidation state: in a salt it's usually smaller, and in an alloy it also counts how the atoms share the space.", "Our own script averages the atoms' charges, and gives any maximum of the density on a bond between two like atoms of a non-metal or metalloid to those atoms.", "Electrons between the atoms, as in an electride, count as an atom's unless the density has a maximum there.", "The remaining notes are on the crystal's structure and ground state.", "r²SCAN can give a metal moments that are too large, or that the real one lacks, and can choose the wrong order."], "structure": {"cell": {"a": 7.658, "b": 4.623, "c": 9.697, "beta": 108.78}, "sites": [["Ti", "2e", 0.0078, 0.25, 0.3495], ["Ti", "2e", 0.198, 0.25, 0.6398], ["Ti", "2e", 0.3961, 0.25, 0.4336], ["Ti", "2e", 0.5997, 0.25, 0.2254], ["Ti", "2e", 0.8037, 0.25, 0.0468], ["Ti", "2e", 0.9885, 0.25, 0.83], ["Pd", "2e", 0.3962, 0.25, 0.936], ["Al", "2e", 0.2036, 0.25, 0.1314], ["Al", "2e", 0.5984, 0.25, 0.7438], ["Al", "2e", 0.7934, 0.25, 0.5299]], "relaxed_in": "r²SCAN", "starting_structure": "a calculated one from the Alexandria database"}, "values": {"mean_charges_e": {"Ti": 0.66, "Pd": -1.66, "Al": -0.76}, "charges_of_unlike_sites_e": {"Ti1": 0.44, "Ti2": 0.65, "Ti3": 0.64, "Ti4": 0.85, "Ti5": 0.8, "Ti6": 0.57, "Al1": -0.57, "Al2": -0.51, "Al3": -1.2}, "mean_basin_volumes_Å3": {"Ti": 13.6, "Pd": 22.5, "Al": 19.4}}, "ground_state": {"method": "r²SCAN", "program": "our DFT code", "energy_above_hull_meV_per_atom": 44, "magnetic_order": "antiferromagnetic"}, "run_times": {"this_property": ["Our DFT code, r²SCAN single point with Bader charges (40 atoms, 144 k-points, spin-polarised): 5.0 min on 16 vCPUs (AMD EPYC)."]}}